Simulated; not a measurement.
{"material": "amorphous HfAl₂O₅", "defect": "Al in place of Hf", "method": "These results are calculated by density functional theory, in the hybrid HSE06 unless a key names another functional. The film is modelled by 6 periodic cells, with no surface, which were chosen from 8 for a low energy and a wide gap. First the learned potential PET-MAD-S 1.6 quenched them from the melt at about 70 K/ps, with springs to keep hot anions from pairing. r²SCAN then aged each by keeping whichever of over 100 local disturbances lowered it, and r²SCAN+rVV10 relaxed it to zero stress. Plain r²SCAN then relaxed its atoms once more. Each site is a random Hf atom of a cell. The film only relaxes about the defect, and isn't melted or annealed with it, so an impurity that was there during growth may be bonded otherwise. Our plane-wave PAW DFT code relaxed each charge at fixed volume and spin, first in r²SCAN (500 eV) from distorted starts and from the neighbouring charges' structures, and then in HSE06 (450 eV) from the best of those, at the k-point (¼, ¼, ¼), with Γ too for the band edges. Spin–orbit coupling and zero-point motion are left out. Charged cells have Kumagai and Oba's correction, and vertical levels that of Gake et al., both in our own code, with the film's dielectric constants from perturbation theory in r²SCAN, at Γ in one to three of its cells.", "known_error": "In our tests, mostly on vacancies, H and main-group guests in oxides and nitrides, a site's thermodynamic level in HSE06 moved by 0.05 eV in VASP at the same structures (root mean square), by 0.2 in a cell four times as large, and by 0.2 with 60% more starts, which moved a mean of six sites by 0.1. Most hardly moved, and a few by 1 eV or more. Those starts moved HSE06's vertical levels by 0.4 eV, and formation energies in both HSE06 and r²SCAN by 0.2, apart from two sites in Si₃N₄. Where we compared them, HSE06's gaps of such cells lay from about 1.5 eV under measured ones (SiO₂ and AlN) to about 1 over (Nb₂O₅), so whether a level near an edge is in a real film's gap isn't settled.", "check_against_measurements": "In HSE06, eleven vertical levels in amorphous oxides were 0.9 eV from measured absorption, photoemission and detrapping energies (root mean square), which misses our bar of 0.6, though an absorption also has the attraction that these leave out. The error in a change was 1.2 eV, against 2.1 for predicting none. HSE06's thermodynamic levels in two silicate glasses failed against redox potentials in melts: under 80% of pairs were in order, and changes were worse than predicting none. A melt compensates each charge and these cells don't, and the errors follow the defect's charge, by about 1 eV for each unit.", "definitions": "A level is the Fermi level at which two relaxed charges are equal in energy, whatever barrier lies between them. A vertical level keeps the atoms of its first charge, and has no attraction between electron and hole. Each method's edges are its own highest filled and lowest empty levels of the same cell with nothing added. They can be tail states, and they and the film's own traps can lie on the miscoordinated atoms that a fast quench leaves. U is the level at which a charge gains an electron less that at which it loses one. It is given only at sites where every carrier is on or beside the defect, and the spin on the Al changes in both steps with no bond between anions made or broken, so its mean needn't be the difference of the mean levels. A carrier counts as spread if under about half of it lies in a sphere of 15 atoms' volume. So small a cell can't hold a shallow, hydrogen-like state. A state with no unpaired electron is spin-restricted. Each method has its own state of each charge, which is the lowest that it found, except that one with a spread carrier has to be 0.7 eV lower to count, and one with a carrier trapped elsewhere 0.5 eV. Charges that weren't tried can be lower, as the film itself can trap further carriers. A bond is any contact within 0.45 Å of the covalent radii's sum that no third atom bridges at over 80°. Formation energies have the Fermi level at the method's own valence edge, and exchange atoms with fcc Al and hcp Hf. They leave out what the glass itself gained, where undoing the defect shows a gain. If the Al held all the change, its formal valence would be the charge plus 4. An atom's spin or share is that in its Voronoi cell.", "charges_tried": ["0", "−1"], "site": "4 of 6", "place_angstrom": [7.44, 9.19, 4.22], "bonds_of_the_Hf_that_was_there_in_r2scan": "O at 2.03, O at 2.09, O at 2.12, O at 2.14, O at 2.15, O at 2.27, O at 2.38 Å", "the_host_cells_atoms_by_number_of_bonds_in_r2scan": {"Al": {"4": 11, "5": 14, "6": 3}, "Hf": {"5": 1, "6": 5, "7": 7, "8": 1}, "O": {"3": 56, "4": 14}}, "structure_before_relaxing_made_from_the_r2scan_host": {"lattice_angstrom": [[10.934, -0.14, -0.253], [-0.141, 10.723, 0.307], [-0.256, 0.307, 10.741]], "positions_angstrom": {"Al1": [0.9, 2.64, 5.91], "Al2": [6.84, 1.38, 4.79], "Al3": [3.0, 7.56, 7.32], "Al4": [10.13, 5.94, 3.9], "Al5": [8.46, 6.09, 8.1], "Al6": [3.9, 10.09, 0.85], "Al7": [1.89, 6.0, 2.63], "Al8": [7.35, 5.9, 5.12], "Al9": [3.39, 3.3, 1.44], "Al10": [8.33, 7.01, 1.86], "Al11": [2.04, 9.38, 3.43], "Al12": [5.08, 3.22, 9.23], "Al13": [4.95, 5.26, 10.71], "Al14": [5.94, 6.22, 2.27], "Al15": [8.97, 0.22, 1.01], "Al16": [9.82, 8.04, 5.86], "Al17": [10.55, 1.04, 7.69], "Al18": [1.89, 9.73, 9.58], "Al19": [10.2, 8.96, 8.16], "Al20": [4.28, 7.53, 0.59], "Al21": [4.8, 0.83, 2.6], "Al22": [3.01, 4.69, 5.43], "Al23": [5.06, 3.91, 3.64], "Al24": [5.84, 6.25, 7.98], "Al25": [6.7, 0.94, -0.03], "Al26": [0.56, 5.75, 6.93], "Al27": [4.24, 2.04, 6.36], "Al28": [8.37, 3.32, 3.87], "Hf29": [4.0, 7.22, 4.4], "Hf30": [5.2, 9.39, 6.72], "Hf31": [0.33, 3.38, 2.32], "Hf32": [2.12, 2.41, 9.11], "Hf33": [7.44, 0.82, 7.65], "Hf34": [1.56, 6.05, 10.22], "Hf35": [10.25, 0.5, 3.95], "Hf36": [8.27, 3.82, 0.59], "Hf37": [10.69, 8.16, 0.79], "Hf38": [6.69, 8.68, 10.14], "Hf39": [0.94, 0.61, 0.81], "Hf40": [10.09, 3.58, 8.93], "Hf41": [1.86, 10.45, 6.56], "O42": [3.47, 10.21, 2.67], "O43": [1.66, 6.58, 8.1], "O44": [9.22, 10.41, 8.23], "O45": [0.13, 1.85, 9.86], "O46": [1.21, 11.11, 8.51], "O47": [4.93, 4.64, 1.82], "O48": [6.63, 3.05, 3.89], "O49": [6.11, 0.31, 3.58], "O50": [8.25, 7.4, 5.01], "O51": [1.39, 4.44, 6.02], "O52": [7.1, 5.65, 6.84], "O53": [1.16, 10.37, 4.58], "O54": [1.91, 2.19, 1.54], "O55": [6.97, 10.4, 6.09], "O56": [7.01, 7.81, 2.64], "O57": [2.44, 1.8, 5.98], "O58": [3.19, 5.27, 3.77], "O59": [5.22, 0.73, 0.87], "O60": [6.11, 3.84, 10.69], "O61": [9.22, 3.45, 2.39], "O62": [10.06, 10.07, 0.39], "O63": [6.19, 1.78, 9.06], "O64": [8.75, 7.68, 0.3], "O65": [9.27, 7.61, 7.56], "O66": [0.29, 8.8, 9.83], "O67": [1.02, 6.71, 1.07], "O68": [3.43, 6.35, 10.47], "O69": [-0.01, 1.0, 6.14], "O70": [8.74, 4.92, 4.53], "O71": [2.76, 9.15, 8.17], "O72": [6.19, 1.91, 6.39], "O73": [0.29, 9.06, 6.97], "O74": [4.41, 7.23, 2.35], "O75": [7.53, 10.19, 0.2], "O76": [0.53, 2.8, 7.7], "O77": [6.3, 9.81, 8.47], "O78": [2.5, 0.6, 10.35], "O79": [4.18, 0.24, 6.24], "O80": [8.42, 4.79, 9.39], "O81": [3.49, 6.19, 6.14], "O82": [5.21, 9.02, 0.2], "O83": [3.61, 3.36, 10.44], "O84": [7.11, 7.07, 8.9], "O85": [5.04, 4.98, 8.83], "O86": [10.49, 1.15, 1.88], "O87": [10.36, 3.62, 0.23], "O88": [-0.1, 6.77, 5.61], "O89": [3.15, 8.67, 5.77], "O90": [0.32, 2.59, 4.22], "O91": [8.98, 2.14, 7.96], "O92": [8.61, 1.71, 4.59], "O93": [10.08, 5.15, 7.61], "O94": [7.62, 5.42, 1.79], "O95": [0.99, 9.52, 2.05], "O96": [8.11, 1.76, 0.65], "O97": [5.64, 8.34, 5.02], "O98": [4.2, 2.47, 2.83], "O99": [4.32, 3.54, 5.32], "O100": [2.15, 4.62, 1.44], "O101": [9.31, 9.54, 5.07], "O102": [4.77, 7.62, 7.74], "O103": [9.88, 7.18, 2.62], "O104": [5.92, 6.62, 0.36], "O105": [5.86, 5.68, 4.08], "O106": [2.15, 7.62, 3.52], "O107": [1.23, 4.25, 9.55], "O108": [3.85, 2.57, 8.04], "O109": [8.52, 10.3, 2.91], "O110": [0.46, 5.19, 3.32], "O111": [2.63, 8.92, 11.02], "Al112": [7.44, 9.19, 4.22]}}, "gap_in_hse06_ev": 5.54, "gap_in_r2scan_ev": 4.41, "levels": [{"charges": "0/−1", "above_valence_edge_in_hse06_ev": 1.33, "below_conduction_edge_in_hse06_ev": 4.21, "above_valence_edge_in_r2scan_ev": 0.66, "notes_on_hse06": ["Here a carrier lies mainly on the film's atoms beyond the defect's first neighbours at charge 0, in a trap that the film has anyway or that the defect made."]}], "states_in_hse06": [{"charge": "0", "unpaired_electrons": 1, "carriers": "some trapped elsewhere in the film", "lowest_of_the_charges_tried_at_fermi_levels": "below 1.33 eV", "formation_energy_in_r2scan_ev": 4.83, "bonds_of_the_added_Al": "O at 1.85, O at 1.86, O at 1.90, O at 1.92, O at 1.93 Å", "atoms_with_most_spin": [{"atom": "O72", "spin": 0.8, "from_the_added_atom_angstrom": 5.4, "bonds": "Al at 1.84, Al at 1.89 Å"}, {"atom": "O55", "spin": 0.14, "from_the_added_atom_angstrom": 3.5, "bonds": "Al at 1.84, Hf at 2.00, Hf at 2.13 Å"}], "other_minima": [{"uncorrected_energy_over_this_in_hse06_ev": 1.14, "unpaired_electrons": 1, "carriers": "on or beside the defect"}], "unpaired_electrons_tried_in_either_method": [1], "starts": {"HSE06": 4, "r²SCAN": 9}, "largest_force_ev_per_angstrom": 0.036, "relaxed_positions_of_atoms_that_moved_over_0.15_angstrom": {"Al2": [6.74, 1.56, 4.92], "Al21": [4.66, 0.88, 2.76], "Al27": [4.07, 2.08, 6.35], "Hf29": [4.15, 7.33, 4.36], "Hf30": [5.34, 9.59, 6.57], "Hf33": [7.6, 0.63, 8.16], "Hf35": [10.08, 0.43, 4.04], "O44": [9.31, 10.36, 8.38], "O49": [5.6, 0.52, 4.13], "O50": [8.45, 7.24, 4.76], "O55": [6.87, 11.06, 6.58], "O57": [2.37, 1.74, 5.85], "O59": [5.23, 0.69, 1.06], "O72": [5.94, 2.35, 6.37], "O75": [7.55, 10.31, -0.08], "O77": [6.4, 9.57, 8.42], "O79": [4.15, 0.29, 6.58], "O81": [3.42, 6.3, 6.03], "O86": [10.4, 1.06, 1.97], "O89": [3.33, 8.82, 5.66], "O96": [8.01, 1.71, 0.78], "O97": [5.99, 8.52, 4.91], "O101": [9.02, 9.51, 5.16], "O102": [4.86, 7.68, 7.54], "O108": [3.73, 2.68, 8.02], "O109": [8.34, 10.12, 2.92], "Al112": [7.66, 8.78, 4.0]}}, {"charge": "−1", "unpaired_electrons": 0, "lowest_of_the_charges_tried_at_fermi_levels": "above 1.33 eV", "formation_energy_in_r2scan_ev": 5.49, "correction_included_in_hse06_ev": 0.4, "bonds_of_the_added_Al": "O at 1.85, O at 1.86, O at 1.90, O at 1.94, O at 1.95 Å", "unpaired_electrons_tried_in_either_method": [0], "starts": {"HSE06": 2, "r²SCAN": 7}, "largest_force_ev_per_angstrom": 0.021, "relaxed_positions_of_atoms_that_moved_over_0.15_angstrom": {"Al2": [6.76, 1.45, 4.93], "Al10": [8.39, 6.94, 1.74], "Al15": [8.86, 0.14, 1.15], "Al21": [4.62, 0.89, 2.75], "Hf29": [4.15, 7.3, 4.36], "Hf30": [5.36, 9.53, 6.55], "Hf35": [10.11, 0.42, 4.04], "O49": [5.49, 0.55, 4.15], "O50": [8.48, 7.2, 4.79], "O55": [7.03, 10.67, 6.26], "O56": [7.13, 7.73, 2.59], "O59": [5.2, 0.7, 1.06], "O63": [6.08, 1.76, 9.17], "O72": [6.17, 2.1, 6.53], "O79": [4.19, 0.25, 6.6], "O86": [10.39, 1.06, 1.99], "O89": [3.34, 8.77, 5.69], "O96": [8.01, 1.72, 0.78], "O97": [5.97, 8.43, 4.88], "O98": [4.1, 2.57, 2.78], "O101": [9.17, 9.44, 5.09], "O102": [4.88, 7.7, 7.6], "O109": [8.31, 10.18, 3.02], "Al112": [7.7, 8.76, 4.03]}}]}